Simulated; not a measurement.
{"formula": "ScPtAg2", "space_group": "I4/mmm", "property": "relaxed structure and formation energy", "method": {"name": "r²SCAN", "program": "our DFT code", "known_error": "On alloys and other crystals with few anions or none in our tests, it missed measured formation enthalpies by 0.05 eV per atom and volumes by 1.5% on average. Its competing phases and elements may have used any of our builds. Put on one zero, their energies agreed within 0.13 meV per atom in nine of ten, but about one magnetic run in fifty ended in another state."}, "notes": ["A learned potential took the relaxation's first steps, and DFT finished it. No distortion of lower symmetry was looked for, except any that an order of spins or orbitals brings, so the crystal may be unstable against one.", "The values with spin–orbit coupling rest on a further run, with no atom moved. All the others leave it out. In our tests on six compounds, our DFT code and VASP differed by 0.01 eV per atom on average in the coupling's effect on the formation energy.", "The hull is built from a list of measured and predicted phases of these elements, in the same method. Most of those were relaxed by a learned potential and then loosely by DFT, which in a few left the potential's cell as it was.", "In our tests the cohesive energies of 22 transition metals missed by 0.4 eV per atom on average, and a compound carries its elements' errors in proportion.", "The states at the Fermi level are averaged over about 0.1 eV.", "The formation energy is relative to hcp Sc (ferromagnetic in r²SCAN, unlike the real metal; the moments lower that metal by about 40 meV per Sc atom), fcc Pt and fcc Ag.", "Our list of phases has no other structure of this formula, so none was compared."], "structure": {"cell": {"a": 3.907, "c": 8.958}, "sites": [["Sc", "2a", 0, 0, 0], ["Pt", "2b", 0, 0, 0.5], ["Ag", "4d", 0, 0.5, 0.25]], "relaxed_in": "r²SCAN", "before_relaxation": {"source": "a calculated one from the Alexandria database", "space_group": "I4/mmm", "cell": {"a": 3.95, "c": 8.98}, "sites": [["Sc", "2a", 0, 0, 0], ["Pt", "2b", 0, 0, 0.5], ["Ag", "4d", 0, 0.5, 0.25]]}}, "values": {"formation_energy_eV_per_atom": -0.574, "energy_above_hull_meV_per_atom": 85, "cohesive_energy_eV_per_atom": 4.44, "band_gap_eV": 0.0, "states_at_fermi_level_per_eV_per_atom": 0.4, "unenhanced_sommerfeld_coefficient_mJ_per_K2_per_mol_of_atoms": 0.93, "density_g_per_cm3": 11.07, "volume_Å3_per_atom": 17.09, "magnetic_order": "none", "formation_energy_with_spin_orbit_eV_per_atom": -0.559, "band_gap_with_spin_orbit_eV": 0.0, "states_at_fermi_level_with_spin_orbit_per_eV_per_atom": 0.34, "dimensions_of_bonding": 3, "is_polar": false, "nearest_neighbours_Å": {"Ag–Ag": 2.76, "Sc–Pt": 2.76}, "neighbours": {"Sc": "4 Pt at 2.76 Å and 8 Ag at 2.97 Å [cuboctahedron]", "Pt": "4 Sc at 2.76 Å and 8 Ag at 2.97 Å [cuboctahedron]", "Ag": "4 Ag at 2.76 Å, 4 Sc at 2.97 Å and 4 Pt at 2.97 Å [cuboctahedron]"}, "shortest_distances_of_other_pairs_Å": {"Sc–Sc": 3.91, "Pt–Pt": 3.91}, "lowest_mixture_of_other_formulas": [{"formula": "ScPt", "space_group": "Cmcm", "share_of_atoms": 0.5, "formation_energy_eV_per_atom": -1.32, "structure_is_from": "OQMD"}, {"formula": "Ag", "share_of_atoms": 0.5}], "energy_above_that_mixture_meV_per_atom": 85}, "notes_on_the_results": {"notes": ["The ScPt in the mixture lies 15 meV per atom below a measured form, which is in space group Pm-3m (COD 1523662).", "No lower state came from starting with parallel spins."]}, "run_times": {"relaxation_and_ground_state": ["The learned potential PET-MAD, first guess at the structure, which DFT may not use (4 atoms): 10 s on 4 vCPUs (AMD EPYC).", "Our DFT code, r²SCAN single point, 4 runs (4 atoms): from 4 s (128 k-points, spin-polarised) to 10 s (512 k-points, spin-polarised, light settings) on 4 vCPUs (AMD EPYC), summing to 28 s.", "Our DFT code, r²SCAN relaxation (4 atoms, 600 k-points, 5 steps): 6 s on 4 vCPUs (AMD EPYC).", "Our DFT code, r²SCAN relaxation (4 atoms, 3,200 k-points, 5 steps): 15 s on 16 vCPUs (AMD EPYC).", "Our DFT code, r²SCAN single point with band energies (4 atoms, 600 k-points, bands at 278 k-points): 18 s on 4 vCPUs (Intel Xeon).", "Our DFT code, r²SCAN single point with density of states (4 atoms, 2,025 k-points): 19 s on 4 vCPUs (AMD EPYC).", "Our DFT code, r²SCAN+SOC single point with density of states (4 atoms, 2,025 k-points): 15 s on 16 vCPUs (AMD EPYC).", "Together these used 13 vCPU-minutes."]}}